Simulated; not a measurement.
{"material": "amorphous SiO₂/largely crystalline HfO₂ with an oxide layer of 75% Ho and 25% Nb", "family": "dipole layers between amorphous silica and largely crystalline hafnia", "design": {"dopant": "Nb", "codopant": "Ho", "share": 75}, "added_cations_1e14_per_cm2": {"Ho": 5.44, "Nb": 1.81}, "method": "Learned potentials made this structure. NEP89 quenched the two films, and PET-MAD relaxed them, and then, with every mass set to 25 u, melted the middle of the stack at 5000 K, held it at 3200 K for 4.5 ps, cooled it to 1400 K in 9 ps and then to 100 K, and relaxed it. r²SCAN in our DFT code at 500 eV (PAW, Γ point, dipole correction) then relaxed it for up to 12 steps, towards 0.12 eV/Å. Atoms tagged 0 stayed where the potentials put them, and those tagged 2 moved as one body. The undoped stacks' and crystalline oxides' values were calculated beforehand in our DFT code, with the same PAW files. A threshold shift is the vacuum step of a blank, which is the same stack with a layer of HfO₂, less this stack's. The learned potential is poor for open 4f shells, so it melted Y in place of Ho, and only the DFT relaxation tells the two apart. There Ho is trivalent, with its 4f electrons held in the core, so their levels are left out of the gap.", "check_against_measurements": "This method missed its check: for six elements, differences between mean shifts were 0.32 V off, where 0.25 was allowed and predicting no change gives 0.44. That supports a large change's direction, and not its size. The other quantities are unchecked. No measured shift was compared for Ho. No measured shift was compared for Nb.", "limits": "There is no silicon channel, gate metal or fixed charge, and the layer was put at the interface by hand. The potentials have no explicit long-range electrostatics. PET-MAD's energies favour large dipoles more than r²SCAN's do, so it probably exaggerates differences between layers. The slab's free faces can set its gap. The melt's height is fixed by an assumed volume for each oxide, which the added thickness mostly repeats.", "note": "This is one small glass. Its step scatters from glass to glass by 0.6 to 1.2 V, depending on the layer, so only the mean of many is a prediction. A state's shares are as our DFT code divides it among the atoms, and another division would give other shares.", "caution": "Some of these results are doubtful; see the notes after them.", "zero_of_the_shifts": "The blank only adds HfO₂ to HfO₂, which should shift nothing, yet its vacuum step lies 0.26 ± 0.05 V from that of the stack with no layer, for an unknown cause. So the zero of these shifts is unsure by about that much, and those from the blank were mostly more negative than the measured ones.", "threshold_shift_of_all_cells_V": {"mean": -0.393, "standard_error": 0.077, "cells": 127, "mean_from_the_stack_with_no_layer": -0.137}, "r2SCAN": {"vacuum_step_hafnia_less_silica_eV": -0.852, "slab_gap_eV": 3.531, "highest_filled_state_shares": {"O": 0.96, "Si": 0.0, "Hf": 0.04, "Ho": 0.0, "Nb": 0.0}, "lowest_empty_state_shares": {"O": 0.34, "Si": 0.02, "Hf": 0.01, "Ho": 0.03, "Nb": 0.59}, "threshold_shift_V": -0.756, "largest_force_left_eV_per_angstrom": 0.082, "dopants": {"Ho": {"effective_coordination_number": 5.74, "oxygen_bond_angstrom": 2.286, "share_of_its_oxygens_on_Si": 0.35, "share_of_its_oxygens_on_Hf": 0.61}, "Nb": {"effective_coordination_number": 4.9, "oxygen_bond_angstrom": 1.927, "share_of_its_oxygens_on_Si": 0.5, "share_of_its_oxygens_on_Hf": 0.1}}, "Si_O_Si_bridges": 41, "oxygens_on_one_Si": 14, "O_O_bonds": 0}, "structure_from_the_learned_potentials": {"cell_angstrom": [10.5, 10.5, 29.0], "elements": "O O O Si O Si O Si O O O Si Si O Si O Si O O Si O O O Si Si O O O Si Si O Si O Si O Si O Si O Si O O Si O Si O O O O Si O O O O O O O O O O Si O Si O Si O O O O O Si O Hf Hf O Hf O O O O O O Hf O Hf Hf O Hf O Hf O O O O O Hf Hf Hf O O Hf O Hf O O O O Hf Hf O O O Hf O O O Hf O O Hf O O O Hf O O O O O O Hf O Hf O O O Hf O O Hf O O Hf O O O O O O Ho Ho Ho O O Ho Nb Ho O O O O Nb O Ho O O", "tags": "1110100110100011111010010000001110010101011001001011010100111100100011102221121221221211112211121112121211212121221211222122212121112122121212211111111111111111111111", "positions_angstrom": [[2.923, 5.607, 9.798], [2.823, 7.406, 13.345], [4.572, 0.243, 9.634], [3.048, 6.274, 8.296], [5.96, 6.116, 9.838], [3.704, 4.766, 5.831], [3.866, 1.414, 7.341], [2.715, 0.706, 13.202], [3.015, 0.594, 11.634], [5.513, 8.206, 5.216], [6.711, 4.489, 11.967], [8.765, 9.824, 6.149], [5.03, 0.634, 8.158], [2.208, 0.648, 5.392], [3.454, 10.005, 10.533], [1.871, 9.954, 13.78], [5.671, 7.347, 8.838], [8.096, 9.587, 11.128], [8.502, 1.405, 9.704], [8.962, 6.721, 6.34], [7.015, 7.695, 16.556], [8.94, 5.704, 7.62], [10.147, 10.12, 5.304], [1.81, 8.098, 18.857], [7.987, 1.631, 8.135], [7.657, 6.452, 5.369], [0.04, 3.918, 8.777], [5.44, 9.821, 7.267], [5.764, 9.775, 5.66], [8.961, 4.293, 8.416], [5.75, 9.855, 12.17], [6.676, 8.927, 11.159], [0.788, 1.408, 8.733], [3.611, 1.467, 5.741], [2.461, 5.691, 5.228], [5.924, 4.818, 13.343], [8.666, 0.412, 7.339], [1.354, 3.218, 12.317], [1.766, 6.825, 7.475], [0.912, 10.311, 8.902], [6.324, 6.992, 7.414], [7.845, 4.335, 9.633], [3.426, 4.105, 10.231], [6.371, 1.542, 8.208], [6.106, 6.777, 5.808], [9.687, 0.718, 12.133], [8.414, 3.063, 7.486], [5.112, 5.533, 5.405], [2.196, 9.697, 9.621], [1.471, 6.856, 5.866], [6.261, 8.634, 9.611], [10.156, 9.864, 9.779], [4.819, 0.511, 5.064], [0.59, 8.993, 18.221], [8.879, 8.308, 6.745], [5.023, 3.813, 10.131], [3.632, 4.993, 7.451], [3.628, 3.132, 5.418], [3.833, 8.579, 11.21], [0.555, 2.788, 11.007], [9.139, 0.247, 10.704], [4.81, 5.984, 12.957], [1.202, 9.896, 5.811], [1.726, 8.403, 5.331], [6.426, 4.672, 10.372], [1.096, 9.805, 7.415], [4.09, 7.516, 8.494], [7.354, 10.024, 5.332], [3.229, 8.863, 18.846], [2.564, 3.096, 9.321], [0.98, 2.806, 9.446], [10.402, 6.494, 5.598], [4.107, 9.43, 23.502], [9.364, 9.426, 23.514], [5.254, 0.677, 23.936], [7.672, 9.688, 19.693], [9.671, 2.248, 17.977], [0.328, 2.425, 22.117], [5.007, 0.466, 16.255], [5.579, 5.929, 22.117], [5.25, 4.18, 23.931], [0.898, 4.479, 17.55], [4.103, 5.927, 23.501], [8.11, 2.426, 21.931], [4.704, 2.353, 15.506], [1.445, 0.677, 22.399], [3.603, 4.268, 18.796], [6.234, 5.904, 16.35], [5.855, 9.478, 18.813], [2.918, 5.138, 17.063], [0.331, 9.427, 22.119], [8.105, 5.929, 21.93], [4.448, 1.883, 19.408], [9.3, 4.367, 19.774], [1.761, 0.725, 20.188], [1.44, 7.676, 22.395], [5.543, 3.494, 18.718], [2.592, 2.605, 19.735], [9.391, 0.675, 20.004], [2.814, 0.682, 23.874], [8.246, 1.477, 16.47], [0.007, 7.672, 23.929], [7.857, 5.891, 19.731], [5.25, 7.678, 23.932], [2.629, 3.494, 15.738], [6.782, 0.803, 20.373], [8.068, 0.678, 23.892], [0.34, 0.494, 18.538], [4.104, 2.427, 23.504], [4.072, 1.115, 13.947], [2.853, 5.924, 21.912], [1.924, 6.656, 18.083], [1.441, 4.175, 22.397], [2.859, 9.438, 21.914], [5.09, 3.939, 16.74], [5.585, 9.43, 22.122], [0.711, 2.727, 16.462], [10.461, 8.497, 15.0], [2.81, 4.179, 23.87], [9.362, 2.423, 23.514], [0.325, 5.924, 22.114], [1.21, 7.438, 20.228], [8.065, 7.678, 23.887], [6.695, 4.178, 22.413], [0.007, 4.174, 23.931], [9.572, 2.428, 15.283], [2.857, 2.425, 21.913], [6.493, 7.56, 12.031], [2.811, 7.679, 23.864], [6.779, 4.007, 20.287], [8.432, 2.46, 19.767], [1.918, 6.23, 15.456], [9.359, 5.924, 23.513], [0.395, 0.635, 16.41], [8.064, 4.177, 23.887], [8.114, 9.435, 21.931], [0.457, 5.553, 19.232], [0.011, 0.674, 23.934], [9.309, 6.703, 18.566], [6.699, 0.679, 22.416], [8.547, 10.142, 17.864], [5.584, 2.428, 22.123], [6.694, 7.678, 22.414], [7.144, 2.357, 18.113], [4.829, 3.755, 13.932], [1.595, 1.926, 13.332], [7.182, 7.72, 20.274], [1.805, 1.937, 18.023], [6.857, 5.314, 14.554], [4.807, 8.886, 16.952], [2.848, 5.143, 13.771], [4.303, 10.242, 20.107], [2.866, 3.808, 11.774], [2.719, 8.851, 16.176], [10.247, 0.316, 14.168], [1.812, 8.078, 14.874], [6.227, 0.035, 14.235], [1.414, 4.14, 20.308], [0.895, 4.415, 13.233], [5.094, 8.642, 14.483], [6.692, 2.061, 15.217], [4.721, 7.948, 12.793], [4.391, 6.53, 16.575], [9.105, 8.399, 16.746], [6.68, 5.327, 18.207], [8.25, 10.329, 15.187]]}, "structure_after_r2SCAN": {"cell_angstrom": [10.5, 10.5, 29.0], "elements": "O O O Si O Si O Si O O O Si Si O Si O Si O O Si O O O Si Si O O O Si Si O Si O Si O Si O Si O Si O O Si O Si O O O O Si O O O O O O O O O O Si O Si O Si O O O O O Si O Hf Hf O Hf O O O O O O Hf O Hf Hf O Hf O Hf O O O O O Hf Hf Hf O O Hf O Hf O O O O Hf Hf O O O Hf O O O Hf O O Hf O O O Hf O O O O O O Hf O Hf O O O Hf O O Hf O O Hf O O O O O O Ho Ho Ho O O Ho Nb Ho O O O O Nb O Ho O O", "tags": "1110100110100011111010010000001110010101011001001011010100111100100011102221121221221211112211121112121211212121221211222122212121112122121212211111111111111111111111", "positions_angstrom": [[2.922, 5.648, 9.803], [2.894, 7.68, 13.403], [4.638, 0.354, 9.672], [3.048, 6.274, 8.296], [6.006, 6.183, 9.842], [3.704, 4.766, 5.831], [3.866, 1.414, 7.341], [2.766, 0.969, 13.197], [3.015, 0.79, 11.622], [5.513, 8.206, 5.216], [6.728, 4.641, 11.982], [8.765, 9.824, 6.149], [5.03, 0.634, 8.158], [2.208, 0.648, 5.392], [3.486, 10.172, 10.56], [1.927, 10.229, 13.803], [5.676, 7.393, 8.836], [8.182, 9.586, 11.007], [8.534, 1.447, 9.694], [8.962, 6.721, 6.34], [7.065, 8.088, 16.529], [8.94, 5.704, 7.62], [10.147, 10.12, 5.304], [1.893, 8.558, 18.82], [7.987, 1.631, 8.135], [7.657, 6.452, 5.369], [0.04, 3.918, 8.777], [5.44, 9.821, 7.267], [5.764, 9.775, 5.66], [8.961, 4.293, 8.416], [5.878, 10.024, 12.16], [6.726, 9.031, 11.135], [0.864, 1.482, 8.684], [3.611, 1.467, 5.741], [2.461, 5.691, 5.228], [5.941, 5.073, 13.327], [8.666, 0.412, 7.339], [1.396, 3.427, 12.303], [1.766, 6.825, 7.475], [0.986, 10.392, 8.886], [6.324, 6.992, 7.414], [7.862, 4.354, 9.643], [3.471, 4.167, 10.248], [6.371, 1.542, 8.208], [6.106, 6.777, 5.808], [9.617, 0.82, 12.18], [8.414, 3.063, 7.486], [5.112, 5.533, 5.405], [2.304, 9.818, 9.57], [1.471, 6.856, 5.866], [6.24, 8.698, 9.606], [10.292, 9.991, 9.858], [4.819, 0.511, 5.064], [0.677, 9.459, 18.192], [8.879, 8.308, 6.745], [5.063, 3.883, 10.14], [3.632, 4.993, 7.451], [3.628, 3.132, 5.418], [3.875, 8.778, 11.272], [0.62, 2.878, 11.019], [9.182, 0.319, 10.722], [4.804, 6.213, 12.935], [1.202, 9.896, 5.811], [1.726, 8.403, 5.331], [6.46, 4.745, 10.38], [1.096, 9.805, 7.415], [4.09, 7.516, 8.494], [7.354, 10.024, 5.332], [3.315, 9.324, 18.825], [2.616, 3.146, 9.347], [1.03, 2.86, 9.449], [10.402, 6.494, 5.598], [4.183, 9.942, 23.468], [9.44, 9.938, 23.48], [5.33, 1.19, 23.902], [7.736, 10.168, 19.678], [9.716, 2.702, 17.942], [0.404, 2.938, 22.083], [5.095, 0.771, 16.203], [5.655, 6.441, 22.083], [5.326, 4.692, 23.897], [0.936, 4.936, 17.535], [4.179, 6.439, 23.467], [8.186, 2.938, 21.897], [4.753, 2.679, 15.492], [1.521, 1.19, 22.365], [3.683, 4.719, 18.784], [6.285, 6.297, 16.306], [5.923, 9.94, 18.794], [2.96, 5.549, 17.045], [0.407, 9.939, 22.085], [8.181, 6.441, 21.896], [4.495, 2.319, 19.365], [9.352, 4.858, 19.741], [1.808, 1.215, 20.161], [1.516, 8.188, 22.361], [5.611, 3.929, 18.689], [2.652, 3.081, 19.704], [9.45, 1.163, 19.983], [2.89, 1.194, 23.84], [8.281, 1.872, 16.445], [0.083, 8.184, 23.895], [7.902, 6.37, 19.687], [5.326, 8.19, 23.898], [2.663, 3.901, 15.702], [6.842, 1.294, 20.336], [8.144, 1.19, 23.858], [0.407, 0.956, 18.52], [4.18, 2.939, 23.47], [4.131, 1.399, 13.912], [2.929, 6.436, 21.878], [2.015, 7.104, 18.066], [1.517, 4.688, 22.363], [2.935, 9.95, 21.88], [5.151, 4.288, 16.708], [5.661, 9.942, 22.088], [0.728, 3.175, 16.437], [10.515, 8.872, 15.05], [2.886, 4.691, 23.836], [9.438, 2.935, 23.48], [0.401, 6.436, 22.08], [1.278, 7.925, 20.196], [8.141, 8.19, 23.853], [6.771, 4.69, 22.379], [0.083, 4.686, 23.897], [9.598, 2.808, 15.254], [2.933, 2.937, 21.879], [6.524, 7.697, 12.043], [2.887, 8.192, 23.83], [6.836, 4.488, 20.253], [8.495, 2.939, 19.735], [1.935, 6.551, 15.443], [9.435, 6.436, 23.479], [0.466, 1.071, 16.391], [8.14, 4.689, 23.853], [8.19, 9.947, 21.897], [0.514, 6.033, 19.21], [0.087, 1.187, 23.9], [9.355, 7.192, 18.529], [6.775, 1.191, 22.382], [8.625, 10.586, 17.858], [5.66, 2.94, 22.089], [6.77, 8.191, 22.38], [7.199, 2.79, 18.085], [4.841, 4.022, 13.921], [1.615, 2.161, 13.356], [7.25, 8.202, 20.241], [1.845, 2.416, 17.995], [6.865, 5.627, 14.518], [4.886, 9.255, 16.966], [2.847, 5.414, 13.774], [4.384, 10.709, 20.074], [2.928, 3.938, 11.795], [2.794, 9.17, 16.19], [10.309, 0.62, 14.216], [1.863, 8.414, 14.9], [6.295, 0.344, 14.218], [1.486, 4.632, 20.269], [0.934, 4.668, 13.156], [5.189, 8.946, 14.498], [6.726, 2.39, 15.168], [4.789, 8.185, 12.842], [4.452, 6.908, 16.552], [9.133, 8.822, 16.76], [6.74, 5.759, 18.16], [8.304, 10.688, 15.208]]}, "notes_on_the_results": {"known_limit": "Where our DFT code holds a lanthanide's 4f shell in the core, it uses pslibrary's PAW files with an added f projector. That projector was set by agreement with VASP, so a repeat in VASP isn't wholly independent. "}, "run_times": ["melt and quench of 2 cells with the learned potential PET-MAD, 64 runs (166 atoms): 2,017 to 4,886 s each on 4 vCPUs (AMD EPYC, Intel Xeon).", "r²SCAN relaxation in our DFT code, 128 runs (166 atoms): 128 to 1,450 s each on 16 vCPUs (AMD EPYC, Intel Xeon).", "HSE06 single point in our DFT code, 4 runs (166 atoms): 413 to 630 s each on 16 vCPUs (AMD EPYC)."]}